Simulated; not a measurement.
{"formula": "Mg2SiO4", "space_group": "Imma", "property": "point defect", "of": {"defect": "N on O's site", "site": ["O", "8h", 0, 0.0098, 0.2553]}, "method": {"name": "HSE06 supercell at one k-point, with the atoms held where r²SCAN left them after a search in PBEsol, and corrected for its size", "program": "VASP 6.6.1, with our DFT code for the band gap and the permittivities, and pydefect 0.10.1 for the correction", "known_error": "Only two deep acceptors' levels were checked, which were 0.06 and 0.13 eV deeper than measured."}, "notes": ["Each charge's spin was chosen in PBEsol, at a k-point that splits degenerate levels, so a higher one may be the true one. Only the nearest neighbours are listed, so longer bonds may be left out.", "The remaining notes are on the crystal's structure and ground state.", "The measured crystal that matches it was made under high pressure, and may be only metastable at normal pressure.", "A real form can lie above another if it is made at high pressure or temperature. DFT can also misrank two forms, as r²SCAN puts rutile above anatase, and hcp Co above bcc.", "The gap in r²SCAN is typically 20 to 30% too narrow, by our tests."], "caution": "Some of these results are doubtful; see the notes after them.", "values": {"host_band_gap_eV": 6.63, "stable_charges": [1, 0, -1], "transition_levels": [{"charges": "+1/0", "above_valence_band_eV": 1.25, "below_conduction_band_eV": 5.38}, {"charges": "0/-1", "above_valence_band_eV": 2.88, "below_conduction_band_eV": 3.75}]}, "structure": {"cell": {"a": 5.7, "b": 11.439, "c": 8.248}, "sites": [["Mg", "4a", 0, 0, 0], ["Mg", "4e", 0, 0.25, 0.0289], ["Mg", "8g", 0.25, 0.6275, 0.25], ["Si", "8h", 0, 0.1198, 0.3831], ["O", "4e", 0, 0.25, 0.2828], ["O", "4e", 0, 0.25, 0.7826], ["O", "8h", 0, 0.0098, 0.2553], ["O", "16j", 0.239, 0.1227, 0.4926]], "relaxed_in": "r²SCAN", "starting_structure": "a measured one from the Crystallography Open Database"}, "ground_state": {"method": "r²SCAN", "program": "our DFT code", "energy_above_hull_meV_per_atom": 38, "magnetic_order": "none"}, "notes_on_the_results": {"notes": ["Charges from +1 to −1 were calculated, in a supercell of 112 atoms whose images lie 10.0 Å apart. There, at one mean-value k-point, away from Γ, VASP relaxed ten defect structures with PBEsol, and then, with r²SCAN, the best at each charge that the defect held. A relaxation stops, often at its first step in the second functional, once it is predicted to gain under 4 meV more in the first or 8 meV in the second, and that gain is counted. One that runs out of steps may have up to 50 meV left. The size correction (after Kumagai and Oba) uses a static permittivity of 7.4 to 7.9 by axis. Of three sites it is on the one that is lowest at a charge of −1, by 0.13 and 1.32 eV in PBEsol. Its other charges were started only there, and on another site its levels may differ. Of the four sites that O has, only three were calculated.", "VASP then ran HSE06 on three of the defect's structures and on the perfect cell, with the atoms held. Those are the states that were stable in r²SCAN or might become so, and the hybrid hasn't tested any other charge. The valence-band top is the perfect cell's highest level, moved by r²SCAN's step from its k-point to the true top, and the gap of 6.6 eV is HSE06's by our DFT code.", "As the Fermi level rises through the gap, the defect's charge goes from +1 to 0, then −1. (+1/0) lies 1.25 eV above the valence-band top and 5.38 eV below the conduction-band bottom. (0/−1) lies 2.88 eV above the valence-band top and 3.75 eV below the conduction-band bottom.", "Counting from the valence-band top, the study from r²SCAN's energies, in the same gap, has (+1/0) at 1.35 eV; (0/−1) at 3.01 eV.", "At a charge of −1, it has 1 Si at 1.64 Å and 3 Mg at 2.04 Å, where O had 1 Si at 1.64 Å and 3 Mg at 2.12 Å. At a charge of 0, with one unpaired electron and 78% of the atoms' spin on one N, it has 1 Si at 1.70 Å and 3 Mg at 2.11 to 2.17 Å, where O had 1 Si at 1.64 Å and 3 Mg at 2.12 Å. At a charge of +1, with two unpaired electrons and 77% of the atoms' spin on one N, it has 1 Si at 1.79 Å and 3 Mg at 2.28 to 2.32 Å, where O had 1 Si at 1.64 Å and 3 Mg at 2.12 Å.", "HSE06 often makes so wide a gap too narrow, by a few tenths of an eV or, in the widest, by over 2 eV, so levels may lie further from one edge or both than is given, and one just inside the true gap may be missed.", "The remaining notes are on the crystal's structure and ground state.", "The crystal lies 38 meV per atom above another structure of this formula, a measured one (COD 9014297) in space group Pnma."]}, "run_times": {"this_property": ["Our DFT code, r²SCAN single point (28 atoms, 32 k-points): 9 s on 4 vCPUs (Intel Xeon 6975P-C).", "Our DFT code, HSE06 single point (28 atoms, 32 k-points): 71 s on 16 vCPUs (AMD EPYC).", "Our DFT code, r²SCAN single point with band energies (28 atoms, 75 k-points, bands at 4 k-points): 12 s on 4 vCPUs (Intel Xeon 6975P-C).", "Our DFT code, r²SCAN DFPT Γ-point phonons, permittivity and Born charges with their ground state (28 atoms, 32 k-points, further k-points of its own for the field's response): 82 s on 4 vCPUs (AMD EPYC 9R05).", "pydefect, finite-size charge corrections, 11 runs: 2 to 3 s each on 4 vCPUs (Intel Xeon), summing to 25 s.", "Its runs, timed or not, include those on the perfect crystal, and the semilocal search for the defect's structures."]}}